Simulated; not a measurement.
{"formula": "Fe3Cr12S20", "space_group": "P-1", "property": "magnetic ground state among collinear orders", "method": {"name": "r²SCAN", "program": "dft", "known_error": "On metals of V to Ni other than oxides and halides in our tests, it told rightly whether a magnet has a net moment or is an antiferromagnet in 82 of 96, made strong magnets' net moments 14% too large on average, and gave moments to 13 of 22 that have no magnetic order. Its competing phases and elements may have used any of our builds. Put on one zero, their energies agreed within 0.13 meV per atom in nine of ten, but about one magnetic run in fifty ended in another state."}, "notes": ["The moments are spins alone, and a site's is that within a sphere whose radius is about 0.4 of its atom's shortest bond.", "A label such as Fe1 counts that element's sites, in the structure's order.", "The polarisation is averaged over about 0.1 eV.", "Without a U, r²SCAN can turn an insulating sulfide or selenide with moments into a metal, as r²SCAN did GaV₄S₈ in our tests, though most such metals had no gap in HSE06 either.", "r²SCAN can give a metal moments that are too large, or that the real one lacks, and can choose the wrong order.", "r²SCAN's large moments on Cr made several metals' volumes over 5% too large in our tests.", "r²SCAN puts the magnetic metals Cr, Fe and Co too low in energy beside many of their compounds, so this crystal's energy above the hull may be too high."], "caution": "Some of these results are doubtful; see the notes after them.", "structure": {"cell": {"a": 8.233, "b": 8.274, "c": 9.186, "alpha": 76.9, "beta": 76.46, "gamma": 86.72}, "sites": [["Fe", "1a", 0, 0, 0], ["Fe", "2i", 0.3984, 0.3976, 0.3982], ["Cr", "2i", 0.06, 0.5295, 0.8059], ["Cr", "2i", 0.1449, 0.6655, 0.3925], ["Cr", "2i", 0.2002, 0.1997, 0.2001], ["Cr", "2i", 0.256, 0.7349, 0.0105], ["Cr", "2i", 0.3451, 0.8655, 0.5928], ["Cr", "2i", 0.4607, 0.9276, 0.2079], ["S", "2i", 0.001, 0.2558, 0.8053], ["S", "2i", 0.1012, 0.3684, 0.3954], ["S", "2i", 0.0975, 0.828, 0.804], ["S", "2i", 0.2016, 0.9421, 0.3925], ["S", "2i", 0.1999, 0.458, 1.0085], ["S", "2i", 0.3022, 0.5707, 0.5957], ["S", "2i", 0.2971, 0.0322, 0.0064], ["S", "2i", 0.3976, 0.1427, 0.5927], ["S", "2i", 0.4011, 0.6547, 0.2072], ["S", "2i", 0.5024, 0.7726, 0.7981]], "relaxed_in": "r²SCAN", "starting_structure": "a calculated one from the Materials Project"}, "values": {"magnetic_order": "ferrimagnetic", "kind_of_order_is_decided_in_this_method": false, "net_moment_μB_per_formula_unit": 26.0, "magnetisation_T": 0.51, "site_moments_μB": {"Fe1": -3.28, "Fe2": -3.28, "Cr1": 2.77, "Cr2": 2.79, "Cr3": 3.11, "Cr4": 2.81, "Cr5": 2.79, "Cr6": 2.76, "S1": -0.11, "S2": -0.1, "S3": -0.1, "S4": -0.1, "S5": -0.1, "S6": -0.11, "S7": -0.1, "S8": -0.11, "S9": -0.11, "S10": -0.1}, "spin_polarisation_at_fermi_level_percent": 100, "whole_band_gap_of_the_insulating_spin_eV": 1.38, "list_of_orders": [{"order": "the ground state's order (spins opposed in all of the Cr5–Fe2 pairs at 2.88 Å, none of the Cr1–Cr3 pairs at 2.97 Å, none of the Cr3–Cr6 pairs at 2.99 Å, all of the Cr1–Fe1 pairs at 4.32 Å, all of the Cr6–Fe2 pairs at 4.35 Å and all of the Cr4–Fe2 pairs at 4.37 Å)", "energy_meV_per_magnetic_atom": -83}, {"order": "spins opposed in all of the Cr5–Fe2 pairs at 2.88 Å, none of the Cr1–Cr3 pairs at 2.97 Å, all of the Cr3–Cr6 pairs at 2.99 Å, all of the Cr1–Fe1 pairs at 4.32 Å, none of the Cr6–Fe2 pairs at 4.35 Å and all of the Cr4–Fe2 pairs at 4.37 Å", "energy_meV_per_magnetic_atom": -70}, {"order": "spins opposed in all of the Cr5–Fe2 pairs at 2.88 Å, all of the Cr1–Cr3 pairs at 2.97 Å, none of the Cr3–Cr6 pairs at 2.99 Å, all of the Cr1–Fe1 pairs at 4.32 Å, all of the Cr6–Fe2 pairs at 4.35 Å and none of the Cr4–Fe2 pairs at 4.37 Å", "energy_meV_per_magnetic_atom": -65}, {"order": "parallel spins (0.3 to 3.3 μB on Fe)", "energy_meV_per_magnetic_atom": 0}]}, "ground_state": {"method": "r²SCAN", "program": "dft", "energy_above_hull_meV_per_atom": 19}, "notes_on_the_results": {"notes": ["By their coarse meshes of k-points, the list's energies can be several meV off.", "The magnetic order is undecided, since the lowest states are too close to rank with confidence. One of them has a net moment of 14.0 μB per formula unit, and the values are for another. Spins are opposed in all of the Cr5–Fe2 pairs at 2.95 Å and in all of the Cr4–Fe1 pairs at 2.96 Å.", "This is the lowest state found from 61 collinear starts. The list's distances and energies, per Fe or Cr atom, are from rougher runs with fewer k-points, on the structure relaxed from parallel spins. With the two compared states relaxed and with the full k-points, this state lies 55 meV per Fe or Cr atom below parallel spins. The list leaves out further states, from −64 up.", "It is a half-metal, with its gap in the minority spin."]}}